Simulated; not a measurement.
{"formula": "AlO(OH)", "space_group": "Pnma", "property": "the elastic constants, and the bulk, shear and Young's moduli", "method": {"name": "small strains, starting from the crystal as relaxed in rev-vdW-DF2", "program": "VASP 6.6.1", "run_in": "rev-vdW-DF2", "as_run": ["VASP strained the relaxed crystal, in rev-vdW-DF2."], "in_general": "The cell is strained slightly along each independent direction, its atoms are relaxed, and the elastic constants are read from the stresses, in the ground state's own method and magnetic order. The moduli are Hill's means for a dense polycrystal at 0 K. They say how a perfect crystal gives at first, and nothing of when it yields or breaks. Our DFT code, VASP or ABINIT gives the forces and stresses, and our own scripts fit the constants to them. Outside our DFT code they also relax the atoms, and they correct VASP's stress for its cutoff."}, "notes": ["VASP strained the relaxed crystal, in rev-vdW-DF2."], "values": {"bulk_modulus_in_GPa": 153, "shear_modulus_in_GPa": 117, "Young's_modulus_in_GPa": 279}, "structure": {"cell": {"a": 9.468, "b": 2.86, "c": 4.403}, "sites": [["Al", "4c", 0.1433, 0.25, 0.0486], ["O", "4c", 0.3027, 0.25, 0.7953], ["O", "4c", 0.4454, 0.25, 0.3032], ["H", "4c", 0.4089, 0.25, 0.0862]], "relaxed_in": "rev-vdW-DF2", "starting_structure": "a measured one from the Crystallography Open Database"}, "notes_on_the_results": {"notes": ["Elastic constants in GPa (atoms relaxed under strains of about 1%, x along a and y in the plane of a and b): C₁₁ = 330, C₁₂ = 89.3, C₁₃ = 76.6, C₂₂ = 377, C₂₃ = 48.5, C₃₃ = 261, C₄₄ = 93.4, C₅₅ = 121, C₆₆ = 125.", "A polycrystal, by Hill's mean: bulk modulus 153 GPa, shear modulus 117 GPa, Young's modulus 279 GPa, Poisson's ratio 0.20."]}, "run_times": {"this_calculation": ["The learned potential PET-OMat, finite-difference Hessian to precondition DFT's relaxation, 7 runs (16 atoms): 10 to 15 s each on 4 vCPUs, summing to 92 s.", "VASP, rev-vdW-DF2 relaxation in a fixed cell for the elastic constants, 7 runs (16 atoms, 160 k-points): from 45 s (2 steps) to 2.0 min (4 steps) on 32 vCPUs, summing to 10 min.", "Together these used 5.6 vCPU-hours."]}}